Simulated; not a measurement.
{"formula": "Y3PtZn3Si2", "space_group": "P-62m", "property": "relaxed structure and formation energy", "method": {"name": "r²SCAN", "program": "dft", "known_error": "On alloys and other crystals with few anions or none in our tests, it missed measured formation enthalpies by 0.05 eV per atom and volumes by 1.5% on average. Its competing phases and elements may have used any of our builds. Put on one zero, their energies agreed within 0.13 meV per atom in nine of ten, but about one magnetic run in fifty ended in another state."}, "notes": ["A learned potential took the relaxation's first steps, and DFT finished it. No distortion of lower symmetry was looked for, except any that an order of spins or orbitals brings, so the crystal may be unstable against one.", "The values with spin–orbit coupling rest on a further run, with no atom moved. All the others leave it out.", "The hull is built from a list of measured and predicted phases of these elements, in the same method. Most of those were relaxed by a learned potential and then loosely by DFT, which in a few left the potential's cell as it was.", "In our tests the cohesive energies of 22 transition metals missed by 0.4 eV per atom on average, and a compound carries its elements' errors in proportion.", "The states at the Fermi level are averaged over about 0.1 eV.", "The formation energy is relative to hcp Y (ferromagnetic in r²SCAN, unlike the real metal; the moments lower that metal by about 40 meV per Y atom), fcc Pt, hcp Zn and diamond Si.", "Our list of phases has no other structure of this formula, so none was compared."], "values": {"formation_energy_eV_per_atom": -0.828, "energy_above_hull_meV_per_atom": 3, "cohesive_energy_eV_per_atom": 4.36, "band_gap_eV": 0.0, "states_at_fermi_level_per_eV_per_atom": 0.42, "unenhanced_sommerfeld_coefficient_mJ_per_K2_per_mol_of_atoms": 0.99, "density_g_per_cm3": 6.85, "volume_Å3_per_atom": 19.23, "magnetic_order": "none", "formation_energy_with_spin_orbit_eV_per_atom": -0.825, "band_gap_with_spin_orbit_eV": 0.0, "states_at_fermi_level_with_spin_orbit_per_eV_per_atom": 0.42, "dimensions_of_bonding": 3, "is_polar": false, "nearest_neighbours_Å": {"Zn–Si": 2.67, "Pt–Zn": 2.68, "Y–Pt": 2.85}, "neighbours": {"Y": "1 Pt at 2.85 Å, 4 Si at 2.96 Å, 6 Zn (2 at 3.18 and 4 at 3.26 Å) and 4 Y at 3.59 Å", "Pt": "6 Zn at 2.68 Å and 3 Y at 2.85 Å", "Zn": "2 Si at 2.67 Å, 2 Pt at 2.68 Å, 2 Zn at 2.86 Å and 6 Y (2 at 3.18 and 4 at 3.26 Å)", "Si": "3 Zn at 2.67 Å and 6 Y at 2.96 Å"}, "shortest_distances_of_other_pairs_Å": {"Si–Si": 3.97}, "lowest_mixture_of_other_formulas": [{"formula": "YZnSi", "space_group": "P6_3/mmc", "share_of_atoms": 0.667, "formation_energy_eV_per_atom": -0.727, "structure_is_by_analogy": true}, {"formula": "YPtZn", "space_group": "Pnma", "share_of_atoms": 0.333, "formation_energy_eV_per_atom": -1.04, "structure_is_by_analogy": true}], "energy_above_that_mixture_meV_per_atom": 3}, "structure": {"cell": {"a": 6.885, "c": 4.216}, "sites": [["Y", "3f", 0.4146, 0, 0], ["Pt", "1a", 0, 0, 0], ["Zn", "3g", 0.7601, 0, 0.5], ["Si", "2d", "1/3", "2/3", 0.5]], "relaxed_in": "r²SCAN", "before_relaxation": {"source": "a guess, made by putting other elements into another crystal's structure, and relaxing or resizing it with learned potentials", "space_group": "P-62m", "cell": {"a": 6.872, "c": 4.244}, "sites": [["Y", "3f", 0.4128, 0, 0], ["Pt", "1a", 0, 0, 0], ["Zn", "3g", 0.7619, 0, 0.5], ["Si", "2d", "1/3", "2/3", 0.5]]}}, "notes_on_the_results": {"notes": ["The relaxed crystal is itself among the listed phases, one built by analogy with a form of Y₃PtAl₃Si₂.", "No lower state came from starting with parallel or opposed spins."]}, "run_times": {"relaxation_and_ground_state": ["The learned potential PET-MAD, first guess at the structure, which DFT may not use (9 atoms): 10 s on 4 vCPUs (Intel Xeon).", "r²SCAN single point (9 atoms, 96 k-points, spin-polarised): 20 s on 4 vCPUs (AMD EPYC).", "r²SCAN relaxation (9 atoms, 324 k-points, 6 steps): 26 s on 4 vCPUs (AMD EPYC).", "r²SCAN single point, 10 runs: from 8 s (9 atoms, 225 k-points, light settings) to 27 s (18 atoms, 5×5×5 k-mesh, spin-polarised, light settings) on 4 vCPUs (AMD EPYC), summing to 2.4 min.", "r²SCAN single point, 3 runs (18 atoms, spin-polarised, light settings): from 20 s to 24 s (both of those: 180 k-points) on 16 vCPUs (AMD EPYC), summing to 66 s.", "r²SCAN single point with band energies (9 atoms, 360 k-points, bands at 134 k-points): 11 s on 16 vCPUs (AMD EPYC).", "r²SCAN single point with density of states (9 atoms, 175 k-points, 1,400-point k-mesh for the density of states): 16 s on 4 vCPUs (AMD EPYC).", "r²SCAN+SOC single point with density of states (9 atoms, 175 k-points, 1,400-point k-mesh for the density of states): 24 s on 16 vCPUs (AMD EPYC).", "Together these used 41 vCPU-minutes."]}}